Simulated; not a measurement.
{"series": "A free film of a compound in the phase tetragonal (P4₂/nmc) with (101) faces, 6 layers of cations thick, at its crystal's own lattice, bare", "what_changes": "the compound", "about": "These values are gathered from the members' own records, and the series may have further members that aren't given here. A pair of members is compared in the methods that have both. The methods disagree on it if two put it in opposite orders, each by more than any stated margin, and it's otherwise too close to tell if one is within that margin. Signs are counted likewise. A percentage is null where the mean size is within the margin. Agreement between methods doesn't show that they're right.", "quantities": [{"quantity": "the mean surface energy of its two faces, in J/m²", "methods_and_checks": ["Single points, in VASP unless another code is named, on r²SCAN+rVV10 structures that the learned potential PET-MAD searched, at 0 K with static nuclei. One-shot HSE06 is HSE06's energy and levels on r²SCAN+rVV10's orbitals, without self-consistency. r²SCAN+rVV10's bare surface energies, as means over Wulff shapes, against 17 measured on oxides, nearly all by calorimetry on powders: 28% off on average (our mark is 25%), and 7 are too large in size; the changes between them are 79% off (mark 50%), and 37 of 49 go the right way. This missed our marks. The measurements disagree too: monoclinic ZrO2 has 3.45 J/m² by its heat of solution (Radha et al., 2009), and 1.93 by that of adsorbing water (Drazin and Castro, 2015). r²SCAN+rVV10's shifts of the outer atoms, against 18 from diffraction on TiO2, Al2O3, MgO and ZnO: 64% off on average (our mark is 40%), and 12 are too large in size; 16 of 18 have the right sign. This missed our marks. A search with twice the effort, from another seed, found a lower form, by over 0.02 J/m², in 0 of 40 bare films that keep their phase. The largest gain was 0.00 J/m², or 0% of their mean surface energy. The records give the forms so found, but a film with no such start may have missed as much."], "members": [{"member": "HfO2", "r²SCAN+rVV10": 1.558, "r²SCAN": 1.318, "PBEsol": 1.242, "LDA": 1.474, "one-shot HSE06": 1.201}, {"member": "ZrO2", "r²SCAN+rVV10": 1.463, "r²SCAN": 1.24, "PBEsol": 1.192, "LDA": 1.412, "one-shot HSE06": 1.162}, {"member": "Hf0.5Zr0.5O2", "r²SCAN+rVV10": 1.509, "r²SCAN": 1.277, "PBEsol": 1.217, "LDA": 1.443, "one-shot HSE06": 1.177}], "agreement": {"margin": 0.02, "all methods": {"on_each_member's_sign": {"agree": 3, "disagree": 0}, "on_each_pair's_order": {"agree": 2, "disagree": 0, "too_close_to_tell": 1}}, "r²SCAN against r²SCAN+rVV10": {"on_each_member's_sign": {"agree": 3, "disagree": 0}, "on_each_pair's_order": {"agree": 3, "disagree": 0}, "mean_difference": -0.232, "mean_absolute_difference_as_percent_of_the_mean_size": 15.3, "mean_absolute_difference_in_changes_between_members_as_percent_of_their_mean_size": 17.9}, "PBEsol against r²SCAN+rVV10": {"on_each_member's_sign": {"agree": 3, "disagree": 0}, "on_each_pair's_order": {"agree": 3, "disagree": 0}, "mean_difference": -0.293, "mean_absolute_difference_as_percent_of_the_mean_size": 19.4, "mean_absolute_difference_in_changes_between_members_as_percent_of_their_mean_size": 47.4}, "LDA against r²SCAN+rVV10": {"on_each_member's_sign": {"agree": 3, "disagree": 0}, "on_each_pair's_order": {"agree": 3, "disagree": 0}, "mean_difference": -0.067, "mean_absolute_difference_as_percent_of_the_mean_size": 4.4, "mean_absolute_difference_in_changes_between_members_as_percent_of_their_mean_size": 34.7}, "one-shot HSE06 against r²SCAN+rVV10": {"on_each_member's_sign": {"agree": 3, "disagree": 0}, "on_each_pair's_order": {"agree": 2, "disagree": 0, "too_close_to_tell": 1}, "mean_difference": -0.33, "mean_absolute_difference_as_percent_of_the_mean_size": 21.9, "mean_absolute_difference_in_changes_between_members_as_percent_of_their_mean_size": 58.9}}}, {"quantity": "the film's energy over the compound's usual crystal, in meV per cation", "methods_and_checks": ["Single points, in VASP unless another code is named, on r²SCAN+rVV10 structures that the learned potential PET-MAD searched, at 0 K with static nuclei. One-shot HSE06 is HSE06's energy and levels on r²SCAN+rVV10's orbitals, without self-consistency. r²SCAN+rVV10's bare surface energies, as means over Wulff shapes, against 17 measured on oxides, nearly all by calorimetry on powders: 28% off on average (our mark is 25%), and 7 are too large in size; the changes between them are 79% off (mark 50%), and 37 of 49 go the right way. This missed our marks. The measurements disagree too: monoclinic ZrO2 has 3.45 J/m² by its heat of solution (Radha et al., 2009), and 1.93 by that of adsorbing water (Drazin and Castro, 2015). r²SCAN+rVV10's shifts of the outer atoms, against 18 from diffraction on TiO2, Al2O3, MgO and ZnO: 64% off on average (our mark is 40%), and 12 are too large in size; 16 of 18 have the right sign. This missed our marks. A search with twice the effort, from another seed, found a lower form, by over 0.02 J/m², in 0 of 40 bare films that keep their phase. The largest gain was 0.00 J/m², or 0% of their mean surface energy. The records give the forms so found, but a film with no such start may have missed as much."], "members": [{"member": "HfO2", "r²SCAN+rVV10": 490.1, "r²SCAN": 453.9, "PBEsol": 423.6, "LDA": 457.3, "one-shot HSE06": 434.7}, {"member": "ZrO2", "r²SCAN+rVV10": 406.8, "r²SCAN": 373.1, "PBEsol": 360.6, "LDA": 388.7, "one-shot HSE06": 371.4}, {"member": "Hf0.5Zr0.5O2", "r²SCAN+rVV10": 448.7, "r²SCAN": 413.6, "PBEsol": 392.1, "LDA": 423.0, "one-shot HSE06": 401.8}], "agreement": {"margin": 3.0, "all methods": {"on_each_member's_sign": {"agree": 3, "disagree": 0}, "on_each_pair's_order": {"agree": 3, "disagree": 0}}, "r²SCAN against r²SCAN+rVV10": {"on_each_member's_sign": {"agree": 3, "disagree": 0}, "on_each_pair's_order": {"agree": 3, "disagree": 0}, "mean_difference": -35.0, "mean_absolute_difference_as_percent_of_the_mean_size": 7.8, "mean_absolute_difference_in_changes_between_members_as_percent_of_their_mean_size": 3.0}, "PBEsol against r²SCAN+rVV10": {"on_each_member's_sign": {"agree": 3, "disagree": 0}, "on_each_pair's_order": {"agree": 3, "disagree": 0}, "mean_difference": -56.4, "mean_absolute_difference_as_percent_of_the_mean_size": 12.6, "mean_absolute_difference_in_changes_between_members_as_percent_of_their_mean_size": 24.4}, "LDA against r²SCAN+rVV10": {"on_each_member's_sign": {"agree": 3, "disagree": 0}, "on_each_pair's_order": {"agree": 3, "disagree": 0}, "mean_difference": -25.5, "mean_absolute_difference_as_percent_of_the_mean_size": 5.7, "mean_absolute_difference_in_changes_between_members_as_percent_of_their_mean_size": 17.6}, "one-shot HSE06 against r²SCAN+rVV10": {"on_each_member's_sign": {"agree": 3, "disagree": 0}, "on_each_pair's_order": {"agree": 3, "disagree": 0}, "mean_difference": -45.9, "mean_absolute_difference_as_percent_of_the_mean_size": 10.2, "mean_absolute_difference_in_changes_between_members_as_percent_of_their_mean_size": 24.0}}}, {"quantity": "the film's gap, in eV", "methods_and_checks": ["Single points, in VASP unless another code is named, on r²SCAN+rVV10 structures that the learned potential PET-MAD searched, at 0 K with static nuclei. One-shot HSE06 is HSE06's energy and levels on r²SCAN+rVV10's orbitals, without self-consistency. The crystals' ionisation energies in HSE06, one-shot or self-consistent, against 9 from photoemission on oxides and GaN: 7% off on average (our mark is 10%), and 3 are too large in size; the changes between them are 71% off (mark 50%), and 24 of 27 go the right way. This missed our marks. A search with twice the effort, from another seed, found a lower form, by over 0.02 J/m², in 0 of 40 bare films that keep their phase. The largest gain was 0.00 J/m², or 0% of their mean surface energy. The records give the forms so found, but a film with no such start may have missed as much. One-shot gaps are wider than self-consistent ones by 10% in TiO2, 32% in CeO2, and within 5% of them in our other compounds that had both."], "members": [{"member": "HfO2", "r²SCAN+rVV10": 4.76, "one-shot HSE06": 5.97}, {"member": "ZrO2", "r²SCAN+rVV10": 4.21, "one-shot HSE06": 5.44}, {"member": "Hf0.5Zr0.5O2", "r²SCAN+rVV10": 4.37, "one-shot HSE06": 5.63}], "agreement": {"margin": 0.05, "one-shot HSE06 against r²SCAN+rVV10": {"on_each_member's_sign": {"agree": 3, "disagree": 0}, "on_each_pair's_order": {"agree": 3, "disagree": 0}, "mean_difference": 1.23, "mean_absolute_difference_as_percent_of_the_mean_size": 27.7, "mean_absolute_difference_in_changes_between_members_as_percent_of_their_mean_size": 9.1}}}, {"quantity": "the crystal's ionisation energy through the film's faces, as their mean, in eV", "methods_and_checks": ["Single points, in VASP unless another code is named, on r²SCAN+rVV10 structures that the learned potential PET-MAD searched, at 0 K with static nuclei. One-shot HSE06 is HSE06's energy and levels on r²SCAN+rVV10's orbitals, without self-consistency. The crystals' ionisation energies in HSE06, one-shot or self-consistent, against 9 from photoemission on oxides and GaN: 7% off on average (our mark is 10%), and 3 are too large in size; the changes between them are 71% off (mark 50%), and 24 of 27 go the right way. This missed our marks. A search with twice the effort, from another seed, found a lower form, by over 0.02 J/m², in 0 of 40 bare films that keep their phase. The largest gain was 0.00 J/m², or 0% of their mean surface energy. The records give the forms so found, but a film with no such start may have missed as much. One-shot gaps are wider than self-consistent ones by 10% in TiO2, 32% in CeO2, and within 5% of them in our other compounds that had both."], "members": [{"member": "HfO2", "r²SCAN+rVV10": 7.65, "one-shot HSE06": 8.36}, {"member": "ZrO2", "r²SCAN+rVV10": 7.57, "one-shot HSE06": 8.29}, {"member": "Hf0.5Zr0.5O2", "r²SCAN+rVV10": 7.62, "one-shot HSE06": 8.32}], "agreement": {"margin": 0.05, "one-shot HSE06 against r²SCAN+rVV10": {"on_each_member's_sign": {"agree": 3, "disagree": 0}, "on_each_pair's_order": {"agree": 1, "disagree": 0, "too_close_to_tell": 2}, "mean_difference": 0.71, "mean_absolute_difference_as_percent_of_the_mean_size": 9.3, "mean_absolute_difference_in_changes_between_members_as_percent_of_their_mean_size": 25.0}}}, {"quantity": "the mean surface stress, in N/m", "methods_and_checks": ["Single points, in VASP unless another code is named, on r²SCAN+rVV10 structures that the learned potential PET-MAD searched, at 0 K with static nuclei. One-shot HSE06 is HSE06's energy and levels on r²SCAN+rVV10's orbitals, without self-consistency. It hasn't been checked against measurements. A search with twice the effort, from another seed, found a lower form, by over 0.02 J/m², in 0 of 40 bare films that keep their phase. The largest gain was 0.00 J/m², or 0% of their mean surface energy. The records give the forms so found, but a film with no such start may have missed as much."], "members": [{"member": "HfO2", "r²SCAN+rVV10": 5.62}, {"member": "ZrO2", "r²SCAN+rVV10": 4.92}, {"member": "Hf0.5Zr0.5O2", "r²SCAN+rVV10": 5.29}]}]}